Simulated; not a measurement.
{"formula": "C5H11NNiO7S", "space_group": "P2_1", "property": "refractive index and optical absorption", "method": {"name": "r²SCAN+rVV10 by independent particles, moved to HSE06's gap, without excitons, local fields, phonons or spin–orbit coupling", "program": "dft", "known_error": "We have no test on magnets, and in our tests on 54 other crystals with direct gaps over 1.2 eV, it missed the refractive index measured below the gap by 3% on average."}, "notes": ["In a magnet one shift for all transitions is crude, and those within an ion's own shell, which colour many such crystals, are missing. Local fields would lower the index and the absorption most for light polarised perpendicular to its chains.", "The onsets share the error of HSE06's gap. In our tests on 44 magnetic insulators of 3d metals, HSE06 missed the measured gap, mostly an edge of absorption, by 0.7 eV on average, and was usually too wide.", "Coordinates of k are in the reciprocal axes of the conventional cell.", "The remaining notes are on the crystal's structure and ground state.", "Without a U, the gap in r²SCAN+rVV10 of a compound with moments on an open d shell can be several times too narrow.", "r²SCAN+rVV10 can choose the wrong magnetic order, or give one to a crystal that really has none."], "caution": "The crystal's structure or ground state is in some doubt; see the notes after the results.", "structure": {"cell": {"a": 5.265, "b": 9.457, "c": 9.558, "beta": 103.23}, "sites": [["N", "2a", 0.1751, -0.0003, 0.2342], ["H", "2a", 0.0313, 0.9744, 0.0122], ["H", "2a", 0.1165, 0.6277, 0.3959], ["H", "2a", 0.2299, 0.3549, 0.229], ["H", "2a", 0.2714, 0.6632, 0.2765], ["H", "2a", 0.3207, 0.1592, 0.753], ["H", "2a", 0.3296, 0.95, 0.207], ["H", "2a", 0.3812, 0.9572, 0.617], ["H", "2a", 0.3848, 0.2403, 0.1259], ["H", "2a", 0.4729, 0.1249, 0.3576], ["H", "2a", 0.4815, 0.0447, 0.852], ["H", "2a", 0.4612, 0.3626, 0.4723], ["Ni", "2a", 0.0307, 0.8822, 0.3794], ["C", "2a", 0.0329, 0.5199, 0.8967], ["C", "2a", 0.1152, 0.173, 0.417], ["C", "2a", 0.2326, 0.2484, 0.1861], ["C", "2a", 0.2667, 0.1358, 0.3031], ["C", "2a", 0.2938, 0.4558, 0.8866], ["O", "2a", 0.0389, 0.5819, 0.5526], ["O", "2a", 0.1592, 0.2921, 0.4771], ["O", "2a", 0.1113, 0.6853, 0.3096], ["O", "2a", 0.3043, 0.3877, 0.7733], ["O", "2a", 0.3638, 0.8862, 0.5401], ["O", "2a", 0.4491, 0.0855, 0.7535], ["O", "2a", 0.4865, 0.4764, 0.9875], ["S", "2a", 0.0874, 0.7105, 0.9255]], "relaxed_in": "r²SCAN+rVV10", "starting_structure": "a measured one from the Crystallography Open Database"}, "values": {"refractive_index_at_long_wavelengths": 1.65, "electronic_permittivity": 2.73, "refractive_index_at_589_nm": 1.67, "refractive_index_at_589_nm_by_polarisation": {"at 31° from a": 1.63, "at 45° from c": 1.68, "along b": 1.7}, "birefringence_at_long_wavelengths": 0.057, "birefringence_at_589_nm": 0.063, "abbe_number": 52, "onset_of_direct_absorption_at_1_per_μm_eV": 4.98, "onset_above_band_gap_eV": 0.03, "onset_of_direct_absorption_at_10_per_μm_eV": 6.07, "direct_absorption_at_589_nm_per_μm": 0, "efficiency_of_an_ideal_solar_cell_0.5_μm_thick_by_direct_absorption_percent": 0.0}, "ground_state": {"method": "r²SCAN+rVV10", "program": "dft", "energy_above_hull_meV_per_atom": 122, "magnetic_order": "antiferromagnetic"}, "notes_on_the_results": {"notes": ["Every transition is moved up by 1.56 eV, which makes the least direct gap 4.96 eV, as in HSE06. That is also its band gap, to within 0.02 eV.", "The transition across r²SCAN+rVV10's least direct gap, at the zone-boundary point k = (0.5, 0, −0.5), is forbidden or nearly so: its Kane energy 2|p|²/m is under 0.01 eV. No transition at that point up to 3.0 eV higher has a mean Kane energy of 1 eV.", "Some polarisation reaches 1 per μm at 4.97 eV, and at 5.46 eV all of them do, a spread of 0.49 eV. The first polarisation lies along b and the last at 27° from a, 90° apart. In between, the strongest absorption falls back to 1.4 per μm, at 5.10 eV.", "Up to 12 eV, the mean ε₂, smoothed, has 6 peaks, of which the lowest in energy and the most prominent are 0.76 at 6.5 eV, 1.7 at 8.2 eV, 2.2 at 9.0 eV and 3.1 at 10.9 eV.", "The remaining notes are on the crystal's structure and ground state.", "Learned potentials relaxed some other structures of this formula and put them higher, and DFT didn't calculate them, so one may still be lower."]}, "run_times": {"this_property": ["HSE06 single point with band energies (52 atoms, 12 k-points, bands at 7 k-points, spin-polarised): 2.8 min on 16 vCPUs (AMD EPYC).", "r²SCAN+rVV10 single point with independent-particle optics, 2 runs (52 atoms, 84 k-points, spin-polarised): 3.1 min (1 k-point for the optics, 81 empty bands) and 28 min (128 empty bands) on 16 vCPUs (AMD EPYC).", "Together these used 9.1 vCPU-hours."]}}